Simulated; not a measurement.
{"series": "Ge in the voids of amorphous W–N", "what_changes": "the share of N", "about": "These values are gathered from the members' own records, and the series may have further members that aren't given here. A pair of members is compared in the methods that have both. The methods disagree on it if two put it in opposite orders, each by more than any stated margin, and it's otherwise too close to tell if one is within that margin. Signs are counted likewise. A percentage is null where the mean size is within the margin. Agreement between methods doesn't show that they're right.", "quantities": [{"quantity": "the mean solution energy of an extra atom that was put into a void, against its element, in eV", "methods_and_checks": ["Plane-wave PAW DFT, on paths that a learned potential proposed, in cells of 100 to 120 atoms that learned potentials quenched. The other methods are single points on them, and PBEsol's and RPBE's are scaled to their own volumes. This missed its check. It rests on three loose measurements of Cu's activation energy, with a mark of 25% on average. The last probably includes the energy of solution, and our mean top over the element is 58% under it. We found no value that we could use for amorphous Ta–N, Ta–Si–N, Ti–Si–N, W–N or a carbide. In 32 scored cases in metallic glasses the same barrier was on average 53% off, and too low in all. So these single hops' barriers and rates shouldn't be taken for those of long-range diffusion. No solution energy was checked. Sites differ, so in nitrides and carbides a case's mean solution energy has a standard error of about 0.24 eV (34% of its typical size), and its mean barrier one of 0.23 eV (18%). In other hosts those are 0.16 eV (26%) and 0.18 eV (16%)."]}, {"quantity": "the mean barrier of the lowest single hop that was found from where it came to rest, in eV", "methods_and_checks": ["Plane-wave PAW DFT, on paths that a learned potential proposed, in cells of 100 to 120 atoms that learned potentials quenched. The other methods are single points on them, and PBEsol's and RPBE's are scaled to their own volumes. This missed its check. It rests on three loose measurements of Cu's activation energy, with a mark of 25% on average. The last probably includes the energy of solution, and our mean top over the element is 58% under it. We found no value that we could use for amorphous Ta–N, Ta–Si–N, Ti–Si–N, W–N or a carbide. In 32 scored cases in metallic glasses the same barrier was on average 53% off, and too low in all. So these single hops' barriers and rates shouldn't be taken for those of long-range diffusion. No solution energy was checked. Sites differ, so in nitrides and carbides a case's mean solution energy has a standard error of about 0.24 eV (34% of its typical size), and its mean barrier one of 0.23 eV (18%). In other hosts those are 0.16 eV (26%) and 0.18 eV (16%)."], "members": [{"member": "amorphous W₄N", "note": "In 1 of 6 places it took a host atom's site. Its record has doubts on 2 of 6 places.", "r²SCAN": 1.86, "PBEsol": 1.88, "RPBE": 1.75}, {"member": "amorphous W₂N", "note": "Its record has doubts on 1 of 6 places.", "PBEsol": 1.92, "RPBE": 1.64}, {"member": "amorphous WN", "note": "Its record has doubts on 2 of 6 places.", "r²SCAN": 1.58, "PBEsol": 1.42, "RPBE": 1.44}]}, {"quantity": "the mean energy at that hop's top, against the guest's element, in eV", "methods_and_checks": ["Plane-wave PAW DFT, on paths that a learned potential proposed, in cells of 100 to 120 atoms that learned potentials quenched. The other methods are single points on them, and PBEsol's and RPBE's are scaled to their own volumes. This missed its check. It rests on three loose measurements of Cu's activation energy, with a mark of 25% on average. The last probably includes the energy of solution, and our mean top over the element is 58% under it. We found no value that we could use for amorphous Ta–N, Ta–Si–N, Ti–Si–N, W–N or a carbide. In 32 scored cases in metallic glasses the same barrier was on average 53% off, and too low in all. So these single hops' barriers and rates shouldn't be taken for those of long-range diffusion. No solution energy was checked. Sites differ, so in nitrides and carbides a case's mean solution energy has a standard error of about 0.24 eV (34% of its typical size), and its mean barrier one of 0.23 eV (18%). In other hosts those are 0.16 eV (26%) and 0.18 eV (16%)."], "members": [{"member": "amorphous W₄N", "note": "In 1 of 6 places it took a host atom's site. Its record has doubts on 2 of 6 places.", "r²SCAN": 2.53, "PBEsol": 2.2, "RPBE": 2.43}, {"member": "amorphous W₂N", "note": "Its record has doubts on 1 of 6 places.", "r²SCAN": 2.63, "PBEsol": 2.28, "RPBE": 2.49}, {"member": "amorphous WN", "note": "Its record has doubts on 2 of 6 places.", "r²SCAN": 2.88, "PBEsol": 2.28, "RPBE": 2.84}], "agreement": {"margin": 0.05, "all methods": {"on_each_member's_sign": {"agree": 3, "disagree": 0}, "on_each_pair's_order": {"agree": 2, "disagree": 0, "too_close_to_tell": 1}}, "PBEsol against r²SCAN": {"on_each_member's_sign": {"agree": 3, "disagree": 0}, "on_each_pair's_order": {"agree": 2, "disagree": 0, "too_close_to_tell": 1}, "mean_difference": -0.427, "mean_absolute_difference_as_percent_of_the_mean_size": 15.9, "mean_absolute_difference_in_changes_between_members_as_percent_of_their_mean_size": 77.1}, "RPBE against r²SCAN": {"on_each_member's_sign": {"agree": 3, "disagree": 0}, "on_each_pair's_order": {"agree": 3, "disagree": 0}, "mean_difference": -0.0933, "mean_absolute_difference_as_percent_of_the_mean_size": 3.5, "mean_absolute_difference_in_changes_between_members_as_percent_of_their_mean_size": 28.6}}}]}